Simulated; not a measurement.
{"formula": "Ti5Si3", "space_group": "I4/mcm", "property": "relaxed structure and formation energy", "method": {"name": "r²SCAN", "program": "dft", "known_error": "On alloys and other crystals with few anions or none in our tests, it missed measured formation enthalpies by 0.05 eV per atom and volumes by 1.5% on average. Its competing phases and elements may have used one too. Put on one zero, their energies agreed within 0.13 meV per atom in nine of ten, but about one magnetic run in fifty ended in another state."}, "notes": ["A learned potential took the relaxation's first steps, and DFT finished it. No distortion of lower symmetry was looked for, except any that an order of spins or orbitals brings, so the crystal may be unstable against one.", "The hull is built from a list of measured and predicted phases of these elements, in the same method. Most of those were relaxed by a learned potential and then loosely by DFT, which in a few left the potential's cell as it was.", "In our tests the cohesive energies of 22 transition metals missed by 0.4 eV per atom on average, and a compound carries its elements' errors in proportion.", "The states at the Fermi level are averaged over about 0.1 eV.", "A label such as Ti1 counts that element's sites, in the structure's order.", "The formation energy is relative to ω-Ti (lower in r²SCAN than its usual form) and diamond Si."], "caution": "Some of these results are doubtful; see the notes after them.", "values": {"formation_energy_eV_per_atom": -0.755, "energy_above_hull_meV_per_atom": 47, "cohesive_energy_eV_per_atom": 5.43, "band_gap_eV": 0.0, "states_at_fermi_level_per_eV_per_atom": 0.68, "unenhanced_sommerfeld_coefficient_mJ_per_K2_per_mol_of_atoms": 1.61, "density_g_per_cm3": 4.37, "volume_Å3_per_atom": 15.37, "magnetic_order": "antiferromagnetic", "kind_of_order_is_decided_in_this_method": true, "net_moment_μB_per_formula_unit": 0.0, "dimensions_of_bonding": 3, "is_polar": false, "nearest_neighbours_Å": {"Si–Si": 2.4, "Ti–Si": 2.56}, "neighbours": {"Ti1": "6 Si (4 at 2.57 and 2 at 2.87 Å) and 8 Ti at 2.99 Å", "Ti2": "5 Si (1 at 2.56, 2 at 2.61 and 2 at 2.69 Å) and 11 Ti at 2.76 to 3.46 Å", "Si1": "10 Ti (8 at 2.69 and 2 at 2.87 Å)", "Si2": "1 Si at 2.40 Å and 8 Ti (2 at 2.56, 2 at 2.57 and 4 at 2.61 Å)"}, "lowest_mixture_of_other_formulas": [{"formula": "Ti3Si2", "space_group": "P4/mbm", "share_of_atoms": 0.625, "formation_energy_eV_per_atom": -0.796, "structure_is_by_analogy": true}, {"formula": "Ti2Si", "space_group": "I4/mcm", "share_of_atoms": 0.375, "formation_energy_eV_per_atom": -0.714, "structure_is_by_analogy": true}], "energy_above_that_mixture_meV_per_atom": 10}, "measured": ["Measured on Ti5Si3 (P63/mcm): band gap 0 eV (metallic, no gap).", "Measured on Ti5Si3 (P63/mcm): density 4.32 g/cm³ (pycnometry).", "Measured on Ti5Si3 (hexagonal, P63/mcm): density 4.32 g/cm³ (theoretical density).", "Measured on Ti5Si3 (P63/mcm): formation enthalpy -138 kcal/mol, or -0.748 eV/atom (298 K).", "Measured on Ti5Si3 (P63/mcm): formation enthalpy -138.6 kcal/mol (298 K).", "Measured on Ti5Si3 (P63/mcm): formation enthalpy -590 kJ/mol (direct reaction calorimetry).", "Measured on Ti5Si3 (P63/mcm): volume 15.57 Å³/atom (diffraction)."], "structure": {"cell": {"a": 6.545, "c": 11.481}, "sites": [["Ti", "4c", 0, 0, 0], ["Ti", "16l", 0.1666, 0.6666, 0.1505], ["Si", "4a", 0, 0, 0.25], ["Si", "8h", 0.3706, 0.8706, 0]], "relaxed_in": "r²SCAN", "before_relaxation": {"source": "a calculated one from the Alexandria database", "space_group": "I4/mcm", "cell": {"a": 6.559, "c": 11.439}, "sites": [["Ti", "4c", 0, 0, 0], ["Ti", "16l", 0.1637, 0.6637, 0.1518], ["Si", "4a", 0, 0, 0.25], ["Si", "8h", 0.3688, 0.8688, 0]]}}, "notes_on_the_results": {"notes": ["The crystal lies 47 meV per atom above another structure of this formula, a measured one (COD 1541130) in space group P6_3/mcm. That structure has a formation energy of −0.802 eV per atom and 15.3 Å³ per atom, and is listed with 16 atoms in its primitive cell. On its own mesh of k-points, that structure's gap is zero in r²SCAN.", "DFT often gives a metal weak moments that the real one lacks, so this one's may not be real."]}, "run_times": {"relaxation_and_ground_state": ["The learned potential PET-MAD, first guess at the structure, which DFT may not use (16 atoms): 12 s on 4 vCPUs (AMD EPYC).", "r²SCAN single point, 2 runs (16 atoms): 11 s (200 k-points, light settings) and 12 s (36 k-points, spin-polarised) on 4 vCPUs (AMD EPYC).", "r²SCAN single point, 30 runs (spin-polarised): from 7 s to 64 s (both of those: 16 atoms, 200 k-points, light settings) on 16 vCPUs (AMD EPYC), summing to 15 min.", "r²SCAN relaxation, 2 runs (spin-polarised, 5 steps): 12 s (16 atoms, 144 k-points) and 33 s (32 atoms, 72 k-points) on 16 vCPUs (AMD EPYC).", "r²SCAN single point with band energies (32 atoms, 216 k-points, bands at 66 k-points, spin-polarised): 83 s on 16 vCPUs (AMD EPYC).", "Together these used 4.6 vCPU-hours."]}}